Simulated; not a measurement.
{"formula": "AlTa2O6", "space_group": "P4_2/mnm", "property": "effective masses", "method": {"name": "r²SCAN without spin–orbit coupling or phonons, as the bare bands' conductivity masses, averaged over each edge's carriers at 300 K", "program": "The DFT code and BoltzTraP2 26.3.1", "known_error": "We have no test on magnets or on bands as narrow as its electrons', whose masses depend strongly on the functional, and whose real carriers often hop as small polarons."}, "notes": ["A carrier's mass is the harmonic mean over directions.", "The distance to the next band is the least at one k-point, among the states within 0.1 eV of the edge.", "Spin–orbit coupling on its heavy atoms can change the masses markedly.", "The moments are held in their order, which a real crystal may have lost at 300 K. Another order, even of nearly the same energy, can halve or double a heavy mass.", "The remaining notes are on the crystal's structure and ground state.", "r²SCAN can choose the wrong magnetic order, or give one to a crystal that really has none."], "caution": "Some of these results are doubtful; see the notes after them.", "values": {"electron_mass_mₑ": 3.4, "electron_masses_by_direction_mₑ": {"in the ab plane": 3.0, "along c": 4.5}, "electron_density_of_states_mass_mₑ": 5.5, "effective_density_of_conduction_states_at_300_K_per_cm3": 3.2e+20, "conduction_bottom_at": "Z", "distance_to_the_next_conduction_band_of_its_spin_eV": 0.12, "hole_mass_mₑ": 2.3, "hole_masses_by_direction_mₑ": {"in the ab plane": 3.8, "along c": 1.3}, "hole_density_of_states_mass_mₑ": 6.5, "effective_density_of_valence_states_at_300_K_per_cm3": 4.2e+20, "valence_top_at": "R", "distance_to_the_next_valence_band_of_its_spin_eV": "over 3"}, "structure": {"cell": {"a": 4.632, "c": 8.98}, "sites": [["Al", "2a", 0, 0, 0], ["Ta", "4e", 0, 0, 0.3392], ["O", "4f", 0.2859, 0.2859, 0], ["O", "8j", 0.3053, 0.3053, 0.3398]], "relaxed_in": "r²SCAN", "starting_structure": "a calculated one from the Alexandria database"}, "ground_state": {"method": "r²SCAN", "program": "dft", "energy_above_hull_meV_per_atom": 34, "magnetic_order": "antiferromagnetic"}, "notes_on_the_results": {"notes": ["Holes, whose edge lies at R: 3.76 mₑ in the ab plane and 1.32 along c, with a harmonic mean of 2.33. Their density-of-states mass, with all bands and valleys, is 6.50 mₑ. At the edge's own wavevector, the next band of its spin lies 3.49 eV lower. Among the states within 0.1 eV of the edge, that vertical distance falls to about 3.09 eV.", "The gap of these bands, 0.72 eV, is well under HSE06's, 1.47, so their edges may be other states than the real ones, or have other shapes.", "The remaining notes are on the crystal's structure and ground state.", "Where a spin is spread over several atoms, as here, the gap in r²SCAN was typically about half of HSE06's in our tests."]}, "run_times": {"this_property": ["r²SCAN single point with band energies, 5 runs (18 atoms, 192 k-points, spin-polarised): from 13 s (bands at 64 k-points) to 31 s (bands at 320 k-points) on 16 vCPUs (AMD EPYC), summing to 2.0 min.", "BoltzTraP2, band interpolation and Boltzmann transport (18 atoms, 8 bands, 561 irreducible k-points): 8 s on 4 vCPUs (AMD EPYC).", "Together these used 32 vCPU-minutes."]}}